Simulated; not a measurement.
{"step": "C2* → 2 C*", "face": "ZrSi₂(021)", "about": "Part of a network of reactions for the thermal atomic layer deposition of ZrSi2 on itself. The slab was cut from the crystal at rev-vdW-DF2's lattice (a = 3.698, b = 14.789, c = 3.674 Å), and is 8.9 Å thick, with its lowest 56% of atoms held and Si outermost. In rev-vdW-DF2 it had the lowest surface energy, by only 2.8%, of 36 endings of 9 low-index faces that aren't polar, each in its smallest cell, at chemical potentials midway between those of the film's equilibria with its two neighbouring solids. In rev-vdW-DF2's tests of this slab with Cl, CO and an adatom, a finer k-mesh than the energies' moved an energy of adsorption by up to 0.02 eV (1.3%), a wider cell (where the site was the same) by 0.03 eV (2.3%), and more held layers by 0.10 eV (7.1%), where the percentages are of those energies' mean size. By rev-vdW-DF2's static energies this ending would take up more Si even at the film's Si-poor limit, so a lone fragment here binds to a face that would probably be partly covered.", "method": "Plane-wave PAW DFT in our DFT code. rev-vdW-DF2 made the structures and vibrations, from starts that learned potentials proposed, and r²SCAN+rVV10, optB88-vdW and RPBE are single points on those structures. optB88-vdW is close kin to rev-vdW-DF2, so their agreement shows little, and RPBE has no dispersion, so it binds large fragments too weakly. A star marks what is adsorbed. Each fragment is alone in its cell on a clean face, where a film that grows is crowded and rough. Energies are electronic, with no zero-point energy unless they say so. The slab is Zr18Si36, with its lowest 30 atoms held, in a cell of 0.92 nm² by 22.5 Å, with a dipole correction. Its k-mesh is 2×2 shifted for structures and 3×3 for energies, which are extrapolated from a Gaussian smearing of 0.2 eV. Each energy had a search for lower electronic states. rev-vdW-DF2's also tested for a magnet, and the other methods have spin only where it found one. Wavenumbers are with the slab held still, so by the reduced mass the stretch of a bond to one of its atoms is too low, by up to about half where that atom is much the lighter. Reactants and products are each at their lowest found, and apart, from runs that aren't among those timed here. Atoms count as bonded within 1.22 times the sum of their covalent radii plus 0.1 Å, and hollows of different stacking aren't told apart.", "search": "The learned potential PET-MAD began 36 scans and 80 guesses with the bonds half made, and refined the lowest, which it also tried at 24 other places. Another learned potential climbed from 32 copies of the lowest tops. DFT tried 3 of the lowest paths, and a lower one may exist. Moves between sites and conformers are taken to be faster than the step. One calculator jumped between all these structures, which is the likely cause of any warning on its trajectory's energy.", "known_errors": ["Against 15 barriers of small molecules on Ru, Rh, Ir and NiAl, derived from measurements (three are those of functionals that match molecular beams, one of them RPBE), the mean absolute error was 0.41 eV (46% of the mean size) in rev-vdW-DF2, 0.50 (55%) in r²SCAN+rVV10, 0.35 (39%) in optB88-vdW and 0.16 (18%) in RPBE. On average rev-vdW-DF2 put the 7 from the gas 0.56 eV (77%) too low, the 5 splittings on the surface 0.29 eV (31%) too low and the 3 recombinations 0.28 eV (22%) too high. In rev-vdW-DF2, 29 differences between them of over 0.2 eV (0.87 on average) were 58% off, and 86% had the right sign. So rev-vdW-DF2 missed our pass mark (0.2 eV and 25%, with differences under 50% off and 85% right in sign). RPBE met it. Trends between faces are barely tested. No measured case had a halogen, a precursor or a large ligand, or was on Mo or a silicide.", "No measured case had B, Si, P, a bare cluster or a C–C scission, and the error in an energy of formation grows with each atom.", "A random 162 steps were searched again on PET-MAD alone, about three times as hard and from another seed. In rev-vdW-DF2 its top was over 0.1 eV lower (about 14% of a typical barrier) in 24, and that much higher in 11. Only 10 of the lower ones were converged saddles that lead to the products, and those were at most 0.5 eV lower.", "As a test of the program alone, VASP made r²SCAN+rVV10 single points on the same structures for 1099 steps of smaller fragments without spin. Its barriers differed from our DFT code's by a mean 0.004 eV (0.6% of their mean size), and by at most 0.03."], "outcome": "The top is a saddle that was converged on DFT's forces, with a negative curvature along its mode. DFT relaxations from its two sides gave the structures before and after it. Those could stop at 0.05 eV/Å, so either may be a shelf and no true minimum.", "top_above_the_reactants_eV": {"r²SCAN+rVV10": 2.36, "optB88-vdW": 2.17, "RPBE": 2.01}, "reaction_energy_eV": {"rev-vdW-DF2": -0.55, "r²SCAN+rVV10": -0.58, "optB88-vdW": -0.55, "RPBE": -0.56, "range": "0.03 eV, 5% of their mean size (0.03 eV without RPBE)", "signs": "agree"}, "rates": {"about": "By transition-state theory, at kT/h over the highest in free energy of the top and the two sides, with no tunnelling, diffusion or count of equivalent paths. Where two fragments meet, a constant is per site, and is to be multiplied by both coverages. The adsorbate's atoms vibrate harmonically on a rigid slab, with imaginary modes and those under 50 cm⁻¹ raised to that, which understates the entropy of what is loosely bound.", "°C": [200, 300, 400], "forward": {"rev-vdW-DF2_zero_point_change_to_the_top_eV": -0.07, "rev-vdW-DF2_prefactor_over_the_top_at_300_°C_per_s": "5.2e+12", "log10_rate_constant_per_s": {"rev-vdW-DF2": [-9.3, -5.5, -2.7], "r²SCAN+rVV10": [-11.6, -7.3, -4.3], "optB88-vdW": [-9.7, -5.7, -3.0], "RPBE": [-8.0, -4.3, -1.8], "range": [3.6, 3.0, 2.5], "range_without_RPBE": [2.3, 1.8, 1.6]}}, "backward": {"rev-vdW-DF2_zero_point_change_to_the_top_eV": -0.04, "rev-vdW-DF2_prefactor_over_the_top_at_300_°C_per_s": "7.6e+12", "log10_rate_constant_per_s": {"rev-vdW-DF2": [-15.4, -10.4, -6.9], "r²SCAN+rVV10": [-18.0, -12.6, -8.8], "optB88-vdW": [-15.8, -10.8, -7.2], "RPBE": [-14.2, -9.4, -6.1], "range": [3.8, 3.2, 2.7], "range_without_RPBE": [2.6, 2.2, 1.9]}}}, "in_rev-vdW-DF2": {"apart": {"C2*": "C to 1 Si and 2 Zr (×2)", "C*": "C to 2 Si and 2 Zr"}, "along_the_path": {"before": {"eV_against_the_top_on_the_structures_mesh": -0.89, "parting_C1–C2_Å": 1.43, "bonded": "C to 2 Si and 1 Zr (×2)"}, "top": {"eV_against_the_top_on_the_structures_mesh": 0.0, "parting_C1–C2_Å": 2.05, "bonded": "C to 2 Si and 1 Zr (×2)"}, "after": {"eV_against_the_top_on_the_structures_mesh": -2.5, "parting_C1–C2_Å": 3.76, "bonded": "C to 2 Si and 2 Zr (×2)"}}, "at_the_top": {"bonds_to_the_slab_Å": {"C1–Si(s)": [1.87, 1.9], "C1–Zr(s)": [2.28], "C2–Si(s)": [1.87, 1.9], "C2–Zr(s)": [2.28]}, "bader_charge_e": -3.39, "bader_charges_e": {"C1": -1.7, "C2": -1.69}, "work_function_eV": {"clean": 4.95, "with_it": 5.07}, "d_band_centre_of_the_bonded_atoms_when_clean_eV": 1.29, "largest_move_of_a_slab_atom_Å": 0.4, "wavenumbers_cm-1": "511i 293 442 449 658 703", "structure_Å": "C1 0.00 0.00 0.42; C2 1.14 1.70 0.42; Zr(s) 0.84 0.68 -1.59; Si(s) -1.74 0.29 -0.20; Si(s) 1.13 -1.51 0.18; Si(s) 0.22 3.20 -0.20; Si(s) 2.97 1.23 0.18"}}, "run_times": ["a search for a fragment's poses with the learned potential PET-MAD (56 atoms): 124 s on 16 vCPUs (Intel Xeon).", "a search for a step's saddles with the learned potential PET-MAD (56 atoms): 1,649 s on 16 vCPUs (Intel Xeon).", "rev-vdW-DF2 search for a saddle and its ends in our DFT code, with the learned potential PET-MAD choosing the steps, 2 runs (56 atoms): 349 to 581 s each on 16 vCPUs (AMD EPYC, Intel Xeon).", "rev-vdW-DF2 relaxation of a slab in our DFT code (54 atoms): 18 s on 16 vCPUs (AMD EPYC).", "rev-vdW-DF2 single point on a slab in our DFT code, with a search for lower electronic states, 3 runs (54 to 56 atoms): 11 to 236 s each on 16 vCPUs (AMD EPYC, Intel Xeon).", "r²SCAN+rVV10 single point on a slab in our DFT code, with a search for lower electronic states, 2 runs (54 to 56 atoms): 40 to 71 s each on 16 vCPUs (AMD EPYC, Intel Xeon).", "optB88-vdW single point on a slab in our DFT code, with a search for lower electronic states, 2 runs (54 to 56 atoms): 38 to 50 s each on 16 vCPUs (AMD EPYC, Intel Xeon).", "RPBE single point on a slab in our DFT code, with a search for lower electronic states, 2 runs (54 to 56 atoms): 12 to 17 s each on 16 vCPUs (AMD EPYC).", "searches for saddles and their ends with a learned potential, and not DFT (56 atoms): 16 s on one shared H100.", "rev-vdW-DF2 force constants of an adsorbate by finite differences in our DFT code (56 atoms): 150 s on 16 vCPUs (Intel Xeon)."]}